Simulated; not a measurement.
{"formula": "Ti2V4Fe3C3", "space_group": "C2/c", "property": "electric field gradients and quadrupole couplings", "method": {"name": "r²SCAN", "program": "dft", "known_error": "In our tests on 74 crystals, none a known magnet or with a U, 83 quadrupole couplings lay typically 10% from the measured ones, but small ones can be far off, and in four salts with nearly degenerate d orbitals Fe's Mössbauer splittings were mostly 1.6 to 3 times too large."}, "notes": ["The gradients are for atoms at rest. Vzz is the tensor's principal value of largest size. A coupling is the size of eQVzz/h, for the isotope's tabulated quadrupole moment Q (Stone, IAEA, INDC(NDS)-0833, 2021). A site's number counts its element's sites in the structure's order.", "The gradients are those of the magnetic state, whose order, uneven filling of the orbitals or slight distortion can give a site a gradient or an asymmetry that the structure's symmetry forbids. Where it makes a site's atoms differ, the largest is given. An NQR line leaves out the hyperfine field of that order, which would split it.", "The remaining notes are on the crystal's structure and ground state.", "r²SCAN puts the magnetic metals Cr, Fe and Co too low in energy beside many of their compounds, so one that has been made can seem unstable, most of all where that element is among its competing phases.", "r²SCAN can give a metal moments that are too large, or that the real one lacks, and can choose the wrong order."], "caution": "Some of these results are doubtful; see the notes after them.", "structure": {"cell": {"a": 8.719, "b": 5.027, "c": 13.041, "beta": 103.28}, "sites": [["Ti", "8f", 0.044, 0.0821, 0.8896], ["V", "8f", 0.1114, 0.4109, 0.0839], ["V", "8f", 0.2246, 0.4185, 0.4161], ["Fe", "4e", 0, 0.4269, 0.25], ["Fe", "8f", 0.2439, 0.1592, 0.25], ["C", "4c", 0.25, 0.25, 0], ["C", "8f", 0.0828, 0.2482, 0.4999]], "relaxed_in": "r²SCAN", "starting_structure": "a calculated one from the Open Quantum Materials Database"}, "values": {"sites": {"Ti": {"Vzz_1e21_V_per_m2": 2.23, "asymmetry": 0.42, "isotope": "49Ti", "quadrupole_coupling_size_MHz": 13.3, "highest_NQR_line_MHz": 2.8}, "V1": {"Vzz_1e21_V_per_m2": -2.2, "asymmetry": 0.18, "Vzz_axis": "at 62° to its shortest bond (to C)", "isotope": "51V", "quadrupole_coupling_size_MHz": 2.77, "highest_NQR_line_MHz": 0.592}, "V2": {"Vzz_1e21_V_per_m2": -2.19, "asymmetry": 0.14, "Vzz_axis": "at 61° to its shortest bond (to C)", "isotope": "51V", "quadrupole_coupling_size_MHz": 2.75, "highest_NQR_line_MHz": 0.588}, "Fe1": {"Vzz_1e21_V_per_m2": -4.02, "asymmetry": 0.98}, "Fe2": {"Vzz_1e21_V_per_m2": -4.08, "asymmetry": 0.99}, "C1": {"Vzz_1e21_V_per_m2": 0.88, "asymmetry": 0.07}, "C2": {"Vzz_1e21_V_per_m2": -0.65, "asymmetry": 0.41}}}, "ground_state": {"method": "r²SCAN", "program": "dft", "energy_above_hull_meV_per_atom": 106, "magnetic_order": "ferromagnetic", "kind_of_order_is_decided_in_this_method": false}, "notes_on_the_results": {"notes": ["By Löwdin's projections, V1's d orbitals hold 3.92 electrons, and dxy + dx²−y² − (dxz + dyz)/2 − dz² is −0.06, with z along the axis of Vzz; V2's d orbitals hold 3.92 electrons, and dxy + dx²−y² − (dxz + dyz)/2 − dz² is −0.06, with z along the axis of Vzz. These counts move charge from anions to cations, so they compare only between sites with like neighbours, and to about 0.03 electron. A positive imbalance makes Vzz more positive, but uneven p orbitals, which aren't counted, often outweigh it.", "At Ti, Fe1, Fe2, C1 and C2, a coarser mesh of k-points may change the gradient by up to a quarter, or by 0.04 × 10²¹ V/m² where it is small.", "Where the asymmetry is near 1, Vzz's sign and axis say little.", "The remaining notes are on the crystal's structure and ground state.", "The magnetic order is undecided, since the lowest states are too close to rank with confidence."]}, "run_times": {"this_property": ["r²SCAN single point with electric field gradients, 2 runs (24 atoms, spin-polarised): 2.4 min (300 k-points) and 7.1 min (735 k-points) on 16 vCPUs (Intel Xeon).", "r²SCAN single point (24 atoms, 300 k-points, spin-polarised): 2.4 min on 16 vCPUs (Intel Xeon).", "Together these used 3.2 vCPU-hours."]}}